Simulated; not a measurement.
{"formula": "BaPd2Zn2", "space_group": "I4/mmm", "property": "Bader charges", "method": {"name": "r²SCAN, with Bader's analysis of the density", "program": "our DFT code", "known_error": "In our tests on over 100 crystals, our DFT code's and VASP's mean charges of an element differed by 0.01 e in the median, and by about 0.3 e at most, in perchlorates, where our DFT code's match a calculation with all the electrons."}, "notes": ["A Bader charge is not an oxidation state: in a salt it's usually smaller, and in an alloy it also counts how the atoms share the space.", "Our own script averages the atoms' charges, and gives any maximum of the density on a bond between two like atoms of a non-metal or metalloid to those atoms.", "Electrons between the atoms, as in an electride, count as an atom's unless the density has a maximum there."], "caution": "The crystal's structure or ground state is in some doubt; see the notes after the results.", "values": {"mean_charges_e": {"Ba": 1.27, "Pd": -0.84, "Zn": 0.2}, "mean_basin_volumes_Å3": {"Ba": 25.5, "Pd": 24.1, "Zn": 16.1}}, "structure": {"cell": {"a": 4.428, "c": 10.81}, "sites": [["Ba", "2a", 0, 0, 0], ["Pd", "4e", 0, 0, 0.3702], ["Zn", "4d", 0, 0.5, 0.25]], "relaxed_in": "r²SCAN", "starting_structure": "a calculated one from the Open Quantum Materials Database"}, "ground_state": {"method": "r²SCAN", "program": "our DFT code", "energy_above_hull_meV_per_atom": 58, "magnetic_order": "none"}, "notes_on_the_results": {"notes": ["The remaining notes are on the crystal's structure and ground state.", "Another structure of this formula, one from Alexandria in space group Fddd, lies 23 meV per atom below the crystal."]}, "run_times": {"this_property": ["Our DFT code, r²SCAN single point with Bader charges (5 atoms, 864 k-points): 26 s on 4 vCPUs (Intel Xeon)."]}}